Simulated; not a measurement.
{"formula": "Ag3P11", "space_group": "Cm", "property": "point defect", "of": {"defect": "Ag vacancy", "site": ["Ag", "2a", 0, 0, 0]}, "method": {"name": "HSE06 supercell at one k-point, with the atoms held where r²SCAN left them after a search in PBEsol, and corrected for its size", "program": "VASP 6.6.1, with our DFT code for the band gap and the permittivities, and pydefect 0.10.1 for the correction"}, "notes": ["A shallow level's depth isn't the hybrid's own, since the model takes its mass and permittivity from the study in r²SCAN."], "caution": "Some of these results are doubtful; see the notes after them.", "structure": {"cell": {"a": 13.049, "b": 7.587, "c": 6.637, "beta": 118.92}, "sites": [["Ag", "2a", 0, 0, 0], ["Ag", "2a", 0.2921, 0, 0.0269], ["Ag", "2a", 0.589, 0, 0.7982], ["P", "2a", 0.0832, 0, 0.7245], ["P", "2a", 0.4917, 0, 0.0485], ["P", "2a", 0.8104, 0, 0.0399], ["P", "4b", 0.0209, 0.2443, 0.5272], ["P", "4b", 0.0802, 0.2713, 0.2622], ["P", "4b", 0.2627, 0.3507, 0.498], ["P", "4b", 0.3333, 0.2775, 0.2676]], "relaxed_in": "r²SCAN", "starting_structure": "a measured one from the Crystallography Open Database"}, "values": {"host_band_gap_eV": 1.45, "stable_charges": [0, -1], "transition_levels": [{"charges": "0/-1", "above_valence_band_eV": 0.04, "below_conduction_band_eV": 1.4, "kind": "shallow acceptor"}]}, "ground_state": {"method": "r²SCAN", "program": "our DFT code", "energy_above_hull_meV_per_atom": 0, "magnetic_order": "none"}, "notes_on_the_results": {"notes": ["From another starting structure this defect rearranged the whole cell, so a lower form exists, its energies are upper limits, and its levels may be wrong.", "Charges from +3 to −1 were calculated, in a supercell of 56 atoms whose images lie 10.1 Å apart. There, at one mean-value k-point, away from Γ, VASP relaxed 13 defect structures with PBEsol, and then, with r²SCAN, the best at each charge that the defect held. A relaxation stops, often at its first step in the second functional, once it is predicted to gain under 4 meV more in the first or 8 meV in the second, and that gain is counted. One that runs out of steps may have up to 50 meV left. The size correction (after Kumagai and Oba) uses a static permittivity of 10.5 to 11.4 by axis. Of three sites it is on the one that is lowest at a charge of +1, by 0.12 and 0.28 eV in PBEsol. Its other charges were started only there, and on another site its levels may differ.", "VASP then ran HSE06 on two of the defect's structures and on the perfect cell, with the atoms held. Those are the states that were stable in r²SCAN or might become so, and the hybrid hasn't tested any other charge. The valence-band top is the perfect cell's highest level, moved by r²SCAN's step from its k-point to the true top, and the gap of 1.4 eV is HSE06's by our DFT code.", "As the Fermi level rises through the gap, the defect's charge goes from 0 to −1. (0/−1) is shallow: no deeper state of its hole was found, and a hydrogen-like model with a calculated band mass of 0.38 free-electron masses binds it by roughly 0.042 eV. No positive state was found to be stable in the gap.", "Counting from the valence-band top, the study from r²SCAN's energies, in the same gap, has (0/−1) shallow, about 0.042 eV from the valence-band top by a hydrogen-like model.", "At a charge of −1, its 4 nearest P (at first 2.54 to 2.61 Å away) move by under 0.05 Å on average.", "In HSE06 some of the charge is in a band at a charge of 0, so that state is left out.", "These further numbers aren't settled. A state at a charge of 0 isn't counted, since some of the charge is in a band. If it is counted, then by HSE06's own states, at 0 and −1, (0/−1) lies 0.08 eV inside the valence band. The energy of so spread a hole depends on the cell. At its one k-point, the perfect crystal's highest filled level lies 0.47 eV below the valence-band top, and the hole gains up to 0.11 eV by exchange with itself.", "The remark that a lower form exists rests on a run at a charge of −3, beyond the charges that were calculated here. So a further charge may be stable, but that doesn't show a lower form at any of these.", "The remaining notes are on the crystal's structure and ground state.", "At its size, the gap in r²SCAN is typically 20 to 40% too narrow, by our tests, and can be under half the real one."], "on_the_method": {"known_error": "This sort of defect wasn't checked systematically, but donors' levels deeper than 0.1 eV were 0.3 eV from measured ones on average, and anion vacancies' 0.5 eV."}}, "run_times": {"this_property": ["Our DFT code, r²SCAN single point (14 atoms, 30 k-points): 5 s on 4 vCPUs (AMD EPYC).", "Our DFT code, HSE06 single point with band energies (14 atoms, 48 k-points, bands at 2 k-points): 5.2 min on 16 vCPUs (Intel Xeon).", "Our DFT code, r²SCAN single point with band energies (14 atoms, 75 k-points, bands at 4 k-points): 10 s on 4 vCPUs (AMD EPYC).", "Our DFT code, r²SCAN DFPT Γ-point phonons, permittivity and Born charges with their ground state (14 atoms, 75 k-points, further k-points of its own for the field's response): 99 s on 16 vCPUs (AMD EPYC).", "pydefect, finite-size charge corrections, 13 runs: 2 to 3 s each on 4 vCPUs, summing to 29 s.", "Its runs, timed or not, include those on the perfect crystal, and the semilocal search for the defect's structures."]}}